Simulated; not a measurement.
{"formula": "KSmP2S6", "space_group": "P2_1", "property": "Bader charges", "method": {"name": "r²SCAN, with Bader's analysis of the density", "program": "our DFT code", "known_error": "In our tests on ten compounds of lanthanides with 4f in the core, our DFT code's charge on the lanthanide was 0.03 to 0.08 e higher than VASP's, and no other element's differed by more."}, "notes": ["Sites are numbered by element in the order of the structure's list, and are given only where an element's atoms differ by 0.05 e or more.", "A Bader charge is not an oxidation state: in a salt it's usually smaller, and in an alloy it also counts how the atoms share the space.", "Our own script averages the atoms' charges, and gives any maximum of the density on a bond between two like atoms of a non-metal or metalloid to those atoms.", "The remaining notes are on the crystal's structure and ground state.", "Sm is calculated as trivalent, with its 4f electrons held in the core, so their moment and levels are left out. Its PAW file is pslibrary's, regenerated with an added f projector that was set by agreement with VASP.", "Sm's empty 4f level may really lie below the conduction band, and narrow the gap.", "The gap in r²SCAN is usually too narrow, unless a real 4f level lies inside it."], "values": {"mean_charges_e": {"K": 0.85, "Sm": 1.99, "P": 1.4, "S": -0.94}, "charges_of_unlike_sites_e": {"P1": 1.27, "P2": 1.53, "S1": -0.92, "S2": -0.95, "S3": -0.9, "S4": -1.02, "S5": -0.93, "S6": -0.92}, "mean_basin_volumes_Å3": {"K": 21.7, "Sm": 17.9, "P": 10.8, "S": 30.5}}, "structure": {"cell": {"a": 6.544, "b": 7.438, "c": 10.055, "beta": 92.9}, "sites": [["K", "2a", 0.1908, 0, 0.5008], ["Sm", "2a", 0.2866, 0.2254, 0.9972], ["P", "2a", 0.1729, 0.714, 0.8298], ["P", "2a", 0.3002, 0.4917, 0.7098], ["S", "2a", 0.0953, 0.2999, 0.2512], ["S", "2a", 0.0974, 0.2919, 0.7318], ["S", "2a", 0.1344, 0.5992, 0.0124], ["S", "2a", 0.3322, 0.5789, 0.5268], ["S", "2a", 0.3986, 0.9059, 0.8344], ["S", "2a", 0.4445, 0.923, 0.1728]], "relaxed_in": "r²SCAN", "starting_structure": "a calculated one from the Open Quantum Materials Database"}, "ground_state": {"method": "r²SCAN", "program": "our DFT code", "energy_above_hull_meV_per_atom": 0, "magnetic_order_without_4f_moments": "none"}, "run_times": {"this_property": ["Our DFT code, r²SCAN single point with Bader charges (20 atoms, 90 k-points): 21 s on 16 vCPUs (AMD EPYC)."]}}